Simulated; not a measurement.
{"formula": "Sr2CrReO6", "space_group": "Fm-3m", "property": "Bader charges", "method": {"name": "r²SCAN+U (U = 1 eV on Cr), with Bader's analysis of the density", "program": "our DFT code", "known_error": "In our tests on over 100 crystals, our DFT code's and VASP's mean charges of an element differed by 0.01 e in the median, and by about 0.3 e at most, in perchlorates, where our DFT code's match a calculation with all the electrons."}, "notes": ["A Bader charge is not an oxidation state: in a salt it's usually smaller, and in an alloy it also counts how the atoms share the space.", "Our own script averages the atoms' charges, and gives any maximum of the density on a bond between two like atoms of a non-metal or metalloid to those atoms.", "Electrons between the atoms, as in an electride, count as an atom's unless the density has a maximum there.", "The values leave out spin–orbit coupling.", "The remaining notes are on the crystal's structure and ground state.", "The magnetic orders were compared without spin–orbit coupling, which is strong on Re, and can change which is lowest.", "r²SCAN+U can choose the wrong magnetic order, or give one to a crystal that really has none."], "caution": "The crystal's structure or ground state is in some doubt; see the notes after the results.", "values": {"mean_charges_e": {"Sr": 1.63, "Cr": 1.9, "Re": 2.53, "O": -1.28}, "mean_basin_volumes_Å3": {"Sr": 15.5, "Cr": 7.3, "Re": 9.8, "O": 11.9}}, "structure": {"cell": {"a": 7.818}, "sites": [["Sr", "8c", 0.25, 0.25, 0.25], ["Cr", "4a", 0, 0, 0], ["Re", "4b", 0.5, 0.5, 0.5], ["O", "24e", 0.2508, 0, 0]], "relaxed_in": "r²SCAN+U (U = 1 eV on Cr)", "starting_structure": "a calculated one from the Materials Cloud three-dimensional crystals database, as copied in the data set Massive Atomic Diversity"}, "ground_state": {"method": "r²SCAN+U", "program": "our DFT code", "energy_above_hull_meV_per_atom": 0, "magnetic_order": "ferrimagnetic"}, "notes_on_the_results": {"notes": ["The remaining notes are on the crystal's structure and ground state.", "The crystal comes out as a metal with its U, which suits insulators: a U favours moments, and an order of charges or orbitals that would open a gap can be missed."]}, "run_times": {"this_property": ["Our DFT code, r²SCAN+U single point with Bader charges (10 atoms, 9×9×9 k-mesh, spin-polarised): 27 s on 4 vCPUs (AMD EPYC)."]}}